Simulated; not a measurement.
{"formula": "KCoF3", "space_group": "Pm-3m", "property": "the elastic constants, and the bulk, shear and Young's moduli", "method": {"name": "small strains, starting from the crystal as relaxed in optB86b-vdW", "program": "VASP 6.6.1", "run_in": "optB86b-vdW", "as_run": ["VASP strained the relaxed crystal, in optB86b-vdW."], "in_general": "The cell is strained slightly along each independent direction, its atoms are relaxed, and the elastic constants are read from the stresses, in the ground state's own method and magnetic order. The moduli are Hill's means for a dense polycrystal at 0 K. They say how a perfect crystal gives at first, and nothing of when it yields or breaks. Our DFT code, VASP or ABINIT gives the forces and stresses, and our own scripts fit the constants to them. Outside our DFT code they also relax the atoms, and they correct VASP's stress for its cutoff."}, "notes": ["VASP strained the relaxed crystal, in optB86b-vdW."], "caution": "Some of these results are doubtful; see the notes after them.", "values": {"bulk_modulus_in_GPa": null, "shear_modulus_in_GPa": null, "Young's_modulus_in_GPa": null}, "structure": {"cell": {"a": 4.06}, "sites": [["K", "1a", 0, 0, 0], ["Co", "1b", 0.5, 0.5, 0.5], ["F", "3c", 0, 0.5, 0.5]], "relaxed_in": "optB86b-vdW", "starting_structure": "a measured one from the Crystallography Open Database"}, "notes_on_the_results": {"notes": ["Stiffness: no reliable result. The energy jumps in a strained cell, as it does where the electrons end in another state, so the stresses give no reliable elastic constants.", "A linear fit to the stresses all the same gives, in GPa, C₁₁ = 102, C₁₂ = 65.2, C₄₄ = 30.9 (atoms relaxed under strains of about 1%, averaged over magnetic domains). Hill's mean of those gives a bulk modulus of 77.5 GPa and a shear modulus of 25.1 GPa. These numbers may be far off, and don't count as results."]}, "run_times": {"this_calculation": ["The learned potential PET-OMat, finite-difference Hessian to precondition DFT's relaxation, 5 runs (10 atoms): 1 to 2 s each on 4 vCPUs (Intel Xeon), summing to 6 s.", "VASP, optB86b-vdW relaxation in a fixed cell for the elastic constants, 8 runs (10 atoms, 7×7×7 k-mesh, spin-polarised, 1 step): 4.7 to 19 min each on 16 vCPUs, summing to 84 min.", "Together these used 22 vCPU-hours."]}}